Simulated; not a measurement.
{"formula": "Sc4AuSnN2", "space_group": "P-6m2", "property": "optical response and colour of a metal", "method": {"name": "r²SCAN", "program": "dft", "known_error": "In our tests on 21 metals, its reflectance near 633 nm missed the measured one by 4 percentage points in the median, but by 19 to 28 in copper, TiN and AuAl₂, and in an earlier test by 38 in VN."}, "notes": ["The spectrum is that of independent particles, without local fields or spin–orbit coupling. The free electrons' damping isn't calculated, but taken as 0.1 eV. The transitions between bands are smeared by 0.1 eV, and their lifetimes, which would smooth peaks and dips, are left out.", "A reflectance is a flat surface's at normal incidence, and the colour is that of its mirror reflection in daylight. They and ε are means over polarisations. The film is free-standing and has that mean ε, and the sunlight is AM1.5G. The sphere is far smaller than the wavelength, and a value for a range is a mean over photon energy.", "The lowest plasmon is taken as the first energy at which ε₁ rises through zero with an ε₂ under 2, or under 5 if that zero is sharp. The strongest peak of energy loss can lie far higher."], "structure": {"cell": {"a": 3.276, "c": 14.092}, "sites": [["Sc", "2g", 0, 0, 0.327], ["Sc", "2h", "1/3", "2/3", 0.1541], ["Au", "1a", 0, 0, 0], ["Sn", "1d", "1/3", "2/3", 0.5], ["N", "2i", "2/3", "1/3", 0.2471]], "relaxed_in": "r²SCAN", "starting_structure": "a calculated one from the Open Quantum Materials Database"}, "values": {"unscreened_plasma_energy_of_free_electrons_eV": 3.36, "least_unscreened_plasma_energy_over_polarisations_eV": 1.29, "polarisation_of_plasmon_and_onset": "across c", "lowest_plasmon_eV": 7.01, "interband_onset_eV": null, "reflectance_percent": {"450 nm": 38, "550 nm": 43, "633 nm": 55, "650 nm": 57}, "permittivity_at_633_nm": {"ε1": -4.5, "ε2": 12}, "interband_ε2": {"0.5 eV": 48, "0.75 eV": 60, "1 eV": 38, "1.25 eV": 16, "1.5 eV": 15, "2 eV": 11, "3 eV": 8.0, "5 eV": 8.4}, "plasmonic_quality_−ε1/ε2_at_633_nm": 0.37, "colour_CIELAB": {"L*": 73, "a*": 3, "b*": 8, "C*": 8}, "sunlight_absorbed_by_an_opaque_piece_percent": 46, "daylight_through_a_10_nm_film_percent": 40, "width_of_hyperbolic_range_eV": 0.06, "absorption_of_a_small_sphere_in_water_um2_per_um3": {"400 to 700 nm": 23, "700 to 1350 nm": 6.8}, "mean_interband_ε2_from_800_to_2500_nm": 36}, "ground_state": {"method": "r²SCAN", "program": "dft", "energy_above_hull_meV_per_atom": 123, "magnetic_order": "none"}, "notes_on_the_results": {"notes": ["The free electrons' plasma energy is 3.36 eV (4.0 across c and 1.3 along c). The plasmon is given for light polarised across c, where the crystal conducts best. That polarisation's ε₁ first rises through zero at 0.54 eV, but with an ε₂ of 43 that is too damped to count as a plasmon. The lowest zero that is sharp, or has little loss, is the plasmon at 7.01 eV. By axis, the lowest plasmons are: 7.01 eV (a zero at 0.54 eV is too damped) across c and none under 8 eV (a zero at 1.17 eV is too damped) along c.", "Up to 8 eV, the mean ε₂ of the transitions between bands has local peaks of 60 at 0.8 eV, 10 at 4.1 eV, 9.7 at 5.2 eV and 8.3 at 6.0 eV. For light polarised across c, the ε₂ of the transitions between bands is already over 1 at 0.3 eV, the lowest energy that is looked at, so no onset is given. A clear window, in which it stays under 1 just above the plasmon, is looked for only where the plasmon lies under 5 eV.", "At 633 nm, by axis, ε is −7.7 + 13i across c and 1.9 + 11i along c. Depending on the polarisation, it reflects 61% across c and 41% along c, a contrast of 20 points.", "Between 0.5 and 5 eV, a small sphere of it in water absorbs with its most prominent peak at 2.72 eV, where its cross-section for each volume is 31 μm² per μm³ and ε is −1.6 + 6.8i for the polarisation that absorbs most. By 5 eV that cross-section has risen further, to 45. The sphere's plasmon needs ε₁ near −3.5 and a small ε₂.", "From 0.3 eV, the lowest energy that is looked at, to 0.36 eV the crystal is hyperbolic: ε₁ is negative for one polarisation and positive for another, and in both larger in size than ε₂. The loss matters least at 0.30 eV, where ε is −106 + 85i across c and 57 + 47i along c. Its upper end is set by the negative ε₁, and just beyond it ε is −58 + 61i across c."]}, "run_times": {"this_property": ["r²SCAN single point with independent-particle optics (8 atoms, 507 k-points, 105 bands, k·p interpolation between the k-points): 42 s on 4 vCPUs (AMD EPYC)."]}}